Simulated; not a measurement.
{"formula": "SrPd", "space_group": "Cmcm", "property": "Seebeck coefficient against doping and temperature", "of": {"carriers": "electrons"}, "method": {"name": "Boltzmann equation at a constant relaxation time, on HSE06's bands with spin–orbit coupling, as our own script fitted them to its levels and r²SCAN's", "program": "The DFT code and BoltzTraP2 26.3.1", "known_error": "In our tests on five undoped semimetals at 300 K, it had the wrong sign in two, and missed the measured coefficients by 8 to 79 μV/K, while it gave another, Fe₂VAl, a false gap of about 1 eV. In later tests with the DFT code on ScAs and WSi₂, whose bands overlap by over 1 eV, it had the right signs, and missed their small coefficients by up to 7 μV/K. Our only test on a doped crystal whose bands overlap by over 0.1 eV in r²SCAN was Cu₃SbSe₄, which is really a semiconductor, and there it missed measured coefficients by up to 370 μV/K."}, "notes": ["BoltzTraP2 interpolated the bands from 644 k-points that symmetry leaves distinct, and misses further points near the edges by about 11 meV.", "Each mass is that of one parabolic band with as many electrons and the same conductivity or Seebeck coefficient. Those are of the electrons alone, and count the undoped crystal's own among them.", "The values without an axis are for grains of all orientations side by side.", "While one sign of carrier conducts, the coefficient depends on how the relaxation time changes with energy, and not on its length. The second set of values has scattering in proportion to the density of states, which in doped crystals missed measurements by more, nearly always falling short, and sometimes had the wrong sign. Among undoped semimetals it had the measured sign in CoSi, NbP, NbAs, TaAs and ScAs, but on r²SCAN's bands not in Fe₂VAl.", "Doping only moves the Fermi level in the static crystal's bands, which is crude at 10²¹ per cm³. Phonon drag and polarons are left out, and whether the crystal can be so doped or so heated isn't calculated."], "caution": "Some of these results are doubtful; see the notes after them.", "values": {"seebeck_coefficient_microvolt_per_K": null}, "structure": {"cell": {"a": 4.244, "b": 11.335, "c": 4.514}, "sites": [["Sr", "4c", 0, 0.139, 0.25], ["Pd", "4c", 0, 0.429, 0.25]], "relaxed_in": "r²SCAN", "starting_structure": "a calculated one from the Materials Project"}, "ground_state": {"method": "r²SCAN", "program": "dft", "energy_above_hull_meV_per_atom": 0, "magnetic_order": "none"}, "notes_on_the_results": {"notes": ["The fit to HSE06's levels misses by more than our check allows. So the figures are only a guide, and aren't counted as this crystal's values.", "The bands are r²SCAN's, corrected by a fit to HSE06's own levels at 95 k-points. Near the edges the fit misses a point that is left out of it by about 32 meV, on average.", "The bands have an overlap of 0.59 eV, against an overlap of 0.28 eV in r²SCAN with spin–orbit coupling. A narrow gap or an overlap can change much with the method, and these results with it.", "Within 0.3 eV of their bottom, the conduction bands have minima at a point near k = (0.42, 1, 0) (2 valleys) and at a point near k = (0.23, 0.96, 0.42) (4 valleys, 0.30 eV higher). Here k is in the reciprocal axes of the conventional cell. Valleys with a barrier of under 15 meV between them count as one.", "If the real crystal has a gap, even HSE06 may leave it too narrow or closed, since the structure was relaxed without one, which can move the bonds that set it.", "The undoped crystal's own electrons and holes change the coefficient by 10 μV/K or more up to 10²¹ per cm³ at 300 K, up to 10²¹ at 600 K and up to 10²¹ at 900 K, and the second set's often at heavier doping and lower temperature too. Those values hang on the overlap, and on giving electrons and holes the same relaxation time.", "The undoped values hang on the overlap, and the coefficient above all on the assumption that electrons and holes have the same relaxation time.", "The highest power factor is sought among the dopings of 10¹⁷ to 10²¹ per cm³ that give the coefficient the carriers' own sign, and leave the Fermi level within 0.5 eV of the overlap. At 600 and 900 K it is still rising at one of those limits. At 300, 600 and 900 K its coefficient is under 100 μV/K in size, so the carriers' own conduction of heat would leave a poor thermoelectric."]}, "run_times": {"this_property": ["r²SCAN+SOC single point with band energies, 10 runs (4 atoms, 480 k-points): from 9 s (bands at 17 k-points) to 24 s (bands at 146 k-points) on 16 vCPUs (AMD EPYC), summing to 2.5 min.", "Gaussian-process model of a hybrid's correction to the bands, 5 runs: 2 s each on 4 vCPUs (Intel Xeon), summing to 10 s.", "HSE06+SOC single point with band energies, 4 runs (4 atoms, 75 k-points, light settings): from 3.3 min (bands at 18 k-points) to 5.0 min (bands at 23 k-points) on 16 vCPUs (AMD EPYC), summing to 16 min.", "BoltzTraP2, band interpolation and Boltzmann transport (4 atoms, 5 bands, 644 irreducible k-points): 41 s on 4 vCPUs (Intel Xeon).", "BoltzTraP2, band interpolation and search for valleys (4 atoms, 5 bands, 644 irreducible k-points): 29 s on 4 vCPUs (Intel Xeon).", "Together these used 5.0 vCPU-hours."]}}